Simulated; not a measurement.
{"formula": "InGeAsS", "space_group": "P3m1", "property": "Bader charges", "method": {"name": "r²SCAN+rVV10, with Bader's analysis of the density", "program": "our DFT code", "known_error": "In our tests on over 100 crystals, our DFT code's and VASP's mean charges of an element differed by 0.01 e in the median, and by about 0.3 e at most, in perchlorates, where our DFT code's match a calculation with all the electrons."}, "notes": ["A Bader charge is not an oxidation state: in a salt it's usually smaller, and in an alloy it also counts how the atoms share the space.", "Our own script averages the atoms' charges, and gives any maximum of the density on a bond between two like atoms of a non-metal or metalloid to those atoms."], "caution": "The crystal's structure or ground state is in some doubt; see the notes after the results.", "structure": {"cell": {"a": 3.823, "c": 7.975}, "sites": [["In", "1a", 0, 0, 0], ["Ge", "1a", 0, 0, 0.329], ["As", "1b", "1/3", "2/3", 0.468], ["S", "1c", "2/3", "1/3", 0.8502]], "relaxed_in": "r²SCAN+rVV10", "starting_structure": "a calculated one from the Alexandria database"}, "values": {"mean_charges_e": {"In": 1.0, "Ge": 0.19, "As": -0.29, "S": -0.9}, "mean_basin_volumes_Å3": {"In": 21.1, "Ge": 22.1, "As": 28.7, "S": 29.1}}, "ground_state": {"method": "r²SCAN+rVV10", "program": "our DFT code", "energy_above_hull_meV_per_atom": 56, "magnetic_order": "none"}, "notes_on_the_results": {"notes": ["The remaining notes are on the crystal's structure and ground state.", "At its size, the gap in r²SCAN+rVV10 is typically 20 to 40% too narrow, by our tests, and can be under half the real one."]}, "run_times": {"this_property": ["Our DFT code, r²SCAN+rVV10 single point with Bader charges (4 atoms, 450 k-points): 13 s on 4 vCPUs (AMD EPYC)."]}}